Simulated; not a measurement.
{"formula": "Rb3YNp2Te6", "space_group": "C2/m", "property": "electric field gradients and quadrupole couplings", "method": {"name": "r²SCAN+rVV10", "program": "dft", "known_error": "In our tests on 74 crystals, none a known magnet or with a U, 83 quadrupole couplings lay typically 10% from the measured ones, but small ones can be far off, and in four salts with nearly degenerate d orbitals Fe's Mössbauer splittings were mostly 1.6 to 3 times too large."}, "notes": ["The gradients are for atoms at rest. Vzz is the tensor's principal value of largest size. A coupling is the size of eQVzz/h, for the isotope's tabulated quadrupole moment Q (Stone, IAEA, INDC(NDS)-0833, 2021). A site's number counts its element's sites in the structure's order.", "Spin–orbit coupling is left out, which can move the gradients at and beside Np and Te. In our tests it moved some heavy elements' by next to nothing, and Bi's in Bi₂Se₃ by over half.", "The remaining notes are on the crystal's structure and ground state.", "A partly filled 5f shell has several states in r²SCAN, and a calculation can end in one that is up to 0.1 eV per atom above the lowest, with another gap and another ranking of the magnetic orders.", "The ground state's moments on neptunium are the spins alone, without the orbital moments that spin–orbit coupling brings. The real moments on neptunium, and their order, may be quite different, or they may vanish.", "With moments on an open 5f shell, the gap in r²SCAN+rVV10 was typically one to two thirds of HSE06's in our tests, both without spin–orbit coupling, which may narrow them.", "With spin–orbit coupling a gap in r²SCAN+rVV10 is usually too narrow, so it needn't be nearer the real one than the gap without.", "r²SCAN+rVV10 can choose the wrong magnetic order, or give one to a crystal that really has none."], "caution": "Some of these results are doubtful; see the notes after them.", "values": {"sites": {"Rb1": {"Vzz_1e21_V_per_m2": -3.16, "asymmetry": 0.08, "Vzz_axis": "at 43° to its shortest bond (to Te)", "isotope": "87Rb", "quadrupole_coupling_size_MHz": 10.2, "highest_NQR_line_MHz": 5.1}, "Rb2": {"Vzz_1e21_V_per_m2": -3.1, "asymmetry": 0.02, "Vzz_axis": "at 43° to its shortest bond (to Te)", "isotope": "87Rb", "quadrupole_coupling_size_MHz": 10.0, "highest_NQR_line_MHz": 5.01}, "Y": {"Vzz_1e21_V_per_m2": -0.3, "asymmetry": 0.46}, "Np": {"Vzz_1e21_V_per_m2": null}, "Te1": {"Vzz_1e21_V_per_m2": 3.02, "asymmetry": 0.38}, "Te2": {"Vzz_1e21_V_per_m2": 2.94, "asymmetry": 0.35}}}, "structure": {"cell": {"a": 7.911, "b": 13.732, "c": 8.838, "beta": 107.47}, "sites": [["Rb", "2a", 0, 0, 0], ["Rb", "4g", 0, 0.3314, 0], ["Y", "2d", 0, 0.5, 0.5], ["Np", "4h", 0, 0.1662, 0.5], ["Te", "4i", 0.2411, 0, 0.7056], ["Te", "8j", 0.2316, 0.3365, 0.7047]], "relaxed_in": "r²SCAN+rVV10", "starting_structure": "a calculated one from the Alexandria database"}, "ground_state": {"method": "r²SCAN+rVV10", "program": "dft", "energy_above_hull_meV_per_atom": 2, "magnetic_order": "antiferromagnetic"}, "notes_on_the_results": {"notes": ["In 10²¹ V/m², Vzz comes out as +4.56 (asymmetry 0.92) at Np. That isn't given as a value, since the f shell may be partly filled, and this calculation can't be relied on for which of its orbitals are filled.", "The gradients are those of the magnetic state, whose order, uneven filling of the orbitals or slight distortion can give a site a gradient or an asymmetry that the structure's symmetry forbids. Where it makes a site's atoms differ, the largest is given. Vzz runs from +2.49 to +2.94 at Te2. An NQR line leaves out the hyperfine field of that order, which would split it.", "Where the asymmetry is near 1, Vzz's sign and axis say little.", "The remaining notes are on the crystal's structure and ground state.", "In its magnetic order, a distortion strains the crystal by up to 0.3%, which is averaged out in the structure that is given.", "The ground state's band edges weren't searched for again with spin–orbit coupling, so its gap with that may be too wide."]}, "run_times": {"this_property": ["r²SCAN+rVV10 single point with electric field gradients (24 atoms, 72 k-points, spin-polarised): 7.7 min on 16 vCPUs (Intel Xeon)."]}}